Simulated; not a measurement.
{"formula": "AlRhO4", "space_group": "I4_1md", "property": "Bader charges", "method": {"name": "r²SCAN, with Bader's analysis of the density", "program": "our DFT code", "known_error": "In our tests on over 100 crystals, our DFT code's and VASP's mean charges of an element differed by 0.01 e in the median, and by about 0.3 e at most, in perchlorates, where our DFT code's match a calculation with all the electrons."}, "notes": ["Sites are numbered by element in the order of the structure's list, and are given only where an element's atoms differ by 0.05 e or more.", "A Bader charge is not an oxidation state: in a salt it's usually smaller, and in an alloy it also counts how the atoms share the space.", "Our own script averages the atoms' charges, and gives any maximum of the density on a bond between two like atoms of a non-metal or metalloid to those atoms.", "Electrons between the atoms, as in an electride, count as an atom's unless the density has a maximum there.", "The remaining notes are on the crystal's structure and ground state.", "Without a U, r²SCAN can turn an insulating oxide or halide with moments into a metal.", "r²SCAN can give a metal moments that are too large, or that the real one lacks, and can choose the wrong order."], "caution": "The crystal's structure or ground state is in some doubt; see the notes after the results.", "values": {"mean_charges_e": {"Al": 2.59, "Rh": 1.84, "O": -1.11}, "charges_of_unlike_sites_e": {"O1": -1.0, "O2": -1.22}, "mean_basin_volumes_Å3": {"Al": 3.2, "Rh": 10.1, "O": 11.2}}, "structure": {"cell": {"a": 6.265, "c": 5.898}, "sites": [["Al", "4a", 0, 0, 0], ["Rh", "4a", 0, 0, 0.4871], ["O", "8b", 0, 0.1939, 0.7482], ["O", "8b", 0, 0.1989, 0.2347]], "relaxed_in": "r²SCAN", "starting_structure": "a calculated one from the Alexandria database"}, "ground_state": {"method": "r²SCAN", "program": "our DFT code", "energy_above_hull_meV_per_atom": 73, "magnetic_order": "antiferromagnetic"}, "notes_on_the_results": {"notes": ["The remaining notes are on the crystal's structure and ground state.", "The ground state leaves out spin–orbit coupling, which is strong on Rh, and can change or remove the moments, and with them the order and any gap."]}, "run_times": {"this_property": ["Our DFT code, r²SCAN single point with Bader charges (24 atoms, 384 k-points, spin-polarised): 58 s on 16 vCPUs (AMD EPYC)."]}}